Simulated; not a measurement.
{"formula": "Ac(CN2)I", "space_group": "P2_1/m", "property": "band gap", "method": {"name": "HSE06, without phonons or spin–orbit coupling, but for the values that name the coupling", "program": "dft", "known_error": "In our tests on 150 semiconductors to which it gave 1 to 4 eV, HSE06 missed the measured gap by 0.3 eV on average, and was up to about 1 eV too narrow in ionic ones."}, "notes": ["The change that spin–orbit coupling makes to the gap is from HSE06 made self-consistent with it.", "In our tests on 16 gaps under 4 eV, HSE06 with the coupling was 0.2 eV narrower than measured on average, and it can be 1 eV narrower in an ionic crystal."], "values": {"band_gap_eV": 3.77, "gap_type": "direct", "valence_top_at": "Γ", "conduction_bottom_at": "Γ", "least_direct_gap_eV": 3.77, "band_gap_with_spin_orbit_eV": 3.52, "least_direct_gap_with_spin_orbit_eV": 3.52}, "structure": {"cell": {"a": 5.594, "b": 4.311, "c": 8.482, "beta": 98.64}, "sites": [["Ac", "2e", 0.1809, 0.25, 0.2088], ["C", "2e", 0.347, 0.25, 0.87], ["N", "2e", 0.1307, 0.25, 0.889], ["N", "2e", 0.5606, 0.25, 0.8561], ["I", "2e", 0.7372, 0.25, 0.4429]], "relaxed_in": "r²SCAN", "starting_structure": "a calculated one from the Alexandria database"}, "ground_state": {"method": "r²SCAN", "program": "dft", "energy_above_hull_meV_per_atom": 1, "band_gap_eV": 3.23, "band_gap_with_spin_orbit_eV": 3.02, "magnetic_order": "none"}, "run_times": {"this_property": ["HSE06 single point with band energies (10 atoms, 32 k-points, bands at 3 k-points): 12 s on 16 vCPUs (Intel Xeon).", "HSE06 single point (10 atoms, 18 k-points): 12 s on 16 vCPUs (Intel Xeon).", "HSE06+SOC single point (10 atoms, 18 k-points): 2.4 min on 16 vCPUs (Intel Xeon).", "Together these used 45 vCPU-minutes."]}}